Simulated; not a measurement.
{"formula": "K3Tl2US6", "space_group": "P-1", "property": "relaxed structure and formation energy", "method": {"name": "r²SCAN+rVV10", "program": "dft", "known_error": "On compounds of Pa to Cm in our tests, with or without rVV10, it missed over 50 measured formation enthalpies by 0.07 to 0.08 eV per atom and 147 volumes by 2.2% on average. Its competing phases and elements may have used any of our builds. Put on one zero, their energies agreed within 0.13 meV per atom in nine of ten, but about one magnetic run in fifty ended in another state."}, "notes": ["A learned potential took the relaxation's first steps, and DFT finished it. No distortion of lower symmetry was looked for, except any that an order of spins or orbitals brings, so the crystal may be unstable against one.", "The values with spin–orbit coupling rest on a further run, with no atom moved and the spins started along c. All the others leave it out. With Pa to Cm we haven't tested the coupling's effect on the formation energy against measurement, and it can differ much between functionals and between programs.", "The hull is built from a list of measured and predicted phases of these elements, in the same method. Most of those were relaxed by a learned potential and then loosely by DFT, which in a few left the potential's cell as it was.", "In our tests the cohesive energies of Th to Cm missed by up to 1 eV per atom.", "Without spin–orbit coupling, which lowers free atoms of Tl, Pb, Bi and Po, the cohesive energy is too high.", "A label such as K1 counts that element's sites, in the structure's order.", "The formation energy is relative to bcc K, hcp Tl, α-U and orthorhombic S₈.", "Our list of phases has no other structure of this formula, so none was compared.", "A partly filled 5f shell has several states in r²SCAN, and a calculation can end in one that is up to 0.1 eV per atom above the lowest, with another gap and another ranking of the magnetic orders. An order of the 5f electrons can distort a crystal far more here than it really does: in our tests it strained a cubic one by 3.5%.", "The moments on uranium are the spins alone, without the orbital moment, which opposes the spin and is usually as large or larger. The real moments on uranium, and their order, may be quite different, or they may vanish.", "Uranium has no stable isotope, so this crystal is radioactive.", "Its gap is called direct or indirect in the zone of the magnetic cell, which is twice as large as the crystal's primitive cell and folds its bands. r²SCAN puts the filled 5f levels of uranium too high and the empty ones too low, so the real gap may be much wider than r²SCAN's.", "r²SCAN+rVV10 can choose the wrong magnetic order, or give one to a crystal that really has none."], "caution": "Some of these results are doubtful; see the notes after them.", "structure": {"cell": {"a": 7.243, "b": 7.46, "c": 12.74, "alpha": 73.49, "beta": 89.88, "gamma": 81.18}, "sites": [["K", "1a", 0, 0, 0], ["K", "1f", 0.5, 0, 0.5], ["K", "2i", 0.0119, 0.9926, 0.6546], ["K", "2i", 0.4706, 0.9873, 0.8355], ["Tl", "2i", 0.2438, 0.4969, 0.9219], ["Tl", "2i", 0.2519, 0.4928, 0.5858], ["U", "2i", 0.255, 0.5106, 0.2583], ["S", "2i", 0.0773, 0.2853, 0.7739], ["S", "2i", 0.1341, 0.3014, 0.4432], ["S", "2i", 0.1572, 0.2896, 0.1588], ["S", "2i", 0.3601, 0.7192, 0.0804], ["S", "2i", 0.3719, 0.7166, 0.3729], ["S", "2i", 0.411, 0.6964, 0.7036]], "relaxed_in": "r²SCAN+rVV10", "before_relaxation": {"source": "a calculated one from the Alexandria database", "space_group": "C2/m", "cell": {"a": 7.446, "b": 12.822, "c": 7.594, "beta": 109.2}, "sites": [["K", "2a", 0, 0, 0], ["K", "4g", 0, 0.3224, 0], ["Tl", "4h", 0, 0.1649, 0.5], ["U", "2d", 0, 0.5, 0.5], ["S", "4i", 0.2878, 0, 0.7088], ["S", "8j", 0.2125, 0.3562, 0.7078]]}}, "values": {"formation_energy_eV_per_atom": -1.158, "energy_above_hull_meV_per_atom": 50, "cohesive_energy_eV_per_atom": 3.82, "band_gap_eV": 0.36, "gap_is_direct": false, "least_direct_gap_eV": 0.39, "density_g_per_cm3": 4.88, "volume_Å3_per_atom": 27.15, "magnetic_order": "antiferromagnetic", "kind_of_order_is_decided_in_this_method": false, "net_moment_μB_per_formula_unit": 0.0, "formation_energy_with_spin_orbit_eV_per_atom": -1.152, "band_gap_with_spin_orbit_eV": 0.3, "dimensions_of_bonding": 3, "is_polar": false, "nearest_neighbours_Å": {"U–S": 2.53, "Tl–S": 2.78, "K–S": 3.06}, "neighbours": {"K1": "6 S (2 at 3.06, 2 at 3.16 and 2 at 3.65 Å) [KS₆ octahedron, uneven bonds, angles 72 to 108°]", "K2 and K3": "6 S at 3.06 to 3.30 Å [KS₆ octahedron, angles 72 to 105°]", "K4": "6 S at 3.10 to 3.36 Å [KS₆ octahedron, angles 70 to 101°]", "Tl1": "6 S at 3.07 to 3.14 Å [TlS₆ octahedron, angles 71 to 106°]", "Tl2": "6 S at 2.78 to 2.96 Å [TlS₆ octahedron, angles 77 to 100°]", "U": "6 S at 2.53 to 2.66 Å [US₆ octahedron]", "S1, S2, S4, S5 and S6": "1 U at 2.55 to 2.66 Å, 2 Tl at 2.78 to 3.14 Å and 3 K at 3.06 to 3.36 Å", "S3": "1 U at 2.53 Å, 3 K (1 at 3.09, 1 at 3.12 and 1 at 3.65 Å) and 2 Tl at 3.09 and 3.11 Å"}, "shortest_distances_of_other_pairs_Å": {"K–K": 3.91}, "lowest_mixture_of_other_formulas": [{"formula": "K3US4", "space_group": "P2/c", "share_of_atoms": 0.456, "formation_energy_eV_per_atom": -1.636, "structure_is_from": "Alexandria"}, {"formula": "KTlS2", "space_group": "I4/mcm", "share_of_atoms": 0.246, "formation_energy_eV_per_atom": -0.794, "structure_is_by_analogy": true}, {"formula": "Tl4US4", "space_group": "C2/m", "share_of_atoms": 0.237, "formation_energy_eV_per_atom": -0.938, "structure_is_from": "Alexandria"}, {"formula": "K2S5", "space_group": "P2_12_12_1", "share_of_atoms": 0.061, "formation_energy_eV_per_atom": -0.723, "structure_is_from": "the Materials Project"}], "energy_above_that_mixture_meV_per_atom": 50}, "notes_on_the_results": {"notes": ["The lowest orders lie so close that the rougher and the final runs rank them differently, so the kind of order isn't decided.", "The crystal's relaxation began in space group C2/m with 12 atoms in the primitive cell, and didn't keep that symmetry.", "Through its 6 S, each Tl shares edges with 3 Tl and 3 U. Through its 6 S, U shares edges with 6 Tl. That count leaves out K.", "Against the structure on which the magnetic orders were first compared, the lowest one's relaxation shifts atoms by up to 0.26 Å.", "Spin–orbit coupling changes the gap by at most a third, and on average narrows the direct gaps by under a third of the least one, so the bands are taken not to be inverted by it. Its band edges weren't searched for again with spin–orbit coupling, so its gap with that may be too wide."]}, "run_times": {"relaxation_and_ground_state": ["The learned potential PET-OMat, first guess at the structure, which DFT may not use (12 atoms): 9 s on 4 vCPUs (Intel Xeon).", "r²SCAN+rVV10 single point (12 atoms, 3×3×3 k-mesh, spin-polarised): 16 s on 4 vCPUs (Intel Xeon).", "r²SCAN+rVV10 single point, 13 runs (light settings): from 4 s (12 atoms, 160 k-points) to 67 s (48 atoms, 48 k-points, spin-polarised) on 16 vCPUs, summing to 5.4 min.", "r²SCAN+rVV10 relaxation, 7 runs (spin-polarised): from 91 s (12 atoms, 5×5×5 k-mesh, 7 steps) to 31 min (48 atoms, 96 k-points, 2 steps) on 16 vCPUs, summing to 79 min.", "r²SCAN+rVV10 single point with band energies, 3 runs (48 atoms, spin-polarised): from 61 s (12 k-points, bands at 15 k-points) to 5.2 min (96 k-points, bands at 82 k-points) on 16 vCPUs (Intel Xeon), summing to 11 min.", "r²SCAN+rVV10+SOC single point with band energies (48 atoms, 12 k-points, bands at 15 k-points): 97 s on 16 vCPUs (AMD EPYC).", "Together these used 26 vCPU-hours."]}}